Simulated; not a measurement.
{"formula": "BaCaAuBi", "space_group": "F-43m", "property": "effective masses", "method": {"name": "r²SCAN+rVV10 without spin–orbit coupling or phonons, as the bare bands' conductivity masses, averaged over each edge's carriers at 300 K", "program": "The DFT code and BoltzTraP2 26.3.1", "known_error": "Without spin–orbit coupling, masses in compounds of Tl, Pb, Bi, Po or At can be far off, and in our tests on two lead chalcogenides were about four times the measured ones or more."}, "notes": ["The distance to the next band is the least at one k-point, among the states within 0.1 eV of the edge.", "Spin–orbit coupling on its heavy atoms can change the masses markedly.", "Coordinates of k are in the reciprocal axes of the conventional cell.", "The remaining notes are on the crystal's structure and ground state.", "Without spin–orbit coupling, the gap in r²SCAN+rVV10 of a compound of Pb, Bi or Po can be far wider than the real one, as it is in PbTe and Bi₂Te₃.", "With spin–orbit coupling a gap in r²SCAN+rVV10 is usually too narrow, so it needn't be nearer the real one than the gap without."], "values": {"electron_mass_mₑ": 0.15, "electron_density_of_states_mass_mₑ": 0.99, "effective_density_of_conduction_states_at_300_K_per_cm3": 2.5e+19, "conduction_bottom_at": "near k = (0.41, 0, 0)", "distance_to_the_next_conduction_band_eV": 0.95, "hole_mass_mₑ": 0.31, "hole_density_of_states_mass_mₑ": 1.5, "effective_density_of_valence_states_at_300_K_per_cm3": 4.5e+19, "valence_top_at": "L", "distance_to_the_next_valence_band_eV": 0.94}, "structure": {"cell": {"a": 7.942}, "sites": [["Ba", "4a", 0, 0, 0], ["Ca", "4b", 0.5, 0.5, 0.5], ["Au", "4c", 0.25, 0.25, 0.25], ["Bi", "4d", 0.75, 0.75, 0.75]], "relaxed_in": "r²SCAN+rVV10", "starting_structure": "a calculated one from the Alexandria database"}, "ground_state": {"method": "r²SCAN+rVV10", "program": "dft", "energy_above_hull_meV_per_atom": 84, "magnetic_order": "none"}, "run_times": {"this_property": ["r²SCAN+rVV10 single point with band energies, 4 runs (4 atoms, 6×6×6 k-mesh): from 8 s (bands at 22 k-points) to 24 s (bands at 243 k-points) on 4 vCPUs (AMD EPYC), summing to 66 s.", "r²SCAN+rVV10 single point with band energies, 2 runs (4 atoms, 6×6×6 k-mesh, bands at 320 k-points): 10 to 14 s each on 16 vCPUs (AMD EPYC).", "BoltzTraP2, band interpolation and Boltzmann transport (4 atoms, 2 bands, 606 irreducible k-points): 18 s on 4 vCPUs (AMD EPYC).", "Together these used 12 vCPU-minutes."]}}